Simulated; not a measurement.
{"formula": "SeS", "space_group": "P2_12_12_1", "property": "large polarons", "method": {"name": "r²SCAN+rVV10, by Fröhlich's model and Feynman's solution of it, from the band masses, the Born charges and the vibrations at Γ, with the response to a field in r²SCAN", "program": "dft", "known_error": "In our tests on six simple semiconductors and halides, the electrons' coupling lay within 20% of the value that follows from measurements in five (listed by Devreese, arXiv:cond-mat/0004497) and was half of it in CuCl (whose measured phonon we took from memory), and holes, edges of d or f bands and compounds of Pb, Bi or Po weren't tested."}, "notes": ["Spin–orbit coupling is left out. Where an edge is made of the levels of Se, other than s levels, it can change that carrier's mass severalfold, and the other values change with the mass.", "Masses are in electron masses, at the polar phonons' energy from each band edge, and α is the Fröhlich coupling. The model leaves out short-range forces, which can trap a carrier whatever its α.", "Here k is in the reciprocal vectors of the cell that is given.", "The remaining notes are on the crystal's structure and ground state.", "The gap in r²SCAN+rVV10 is typically 20 to 30% too narrow, by our tests."], "caution": "Some of these results are doubtful; see the notes after them.", "structure": {"cell": {"a": 7.356, "b": 6.777, "c": 8.402}, "sites": [["Se", "4a", -0.0025, 0.1759, 0.0736], ["Se", "4a", 0.3114, 0.7745, 0.1034], ["S", "4a", 0.2485, 0.5708, 0.3108], ["S", "4a", 0.2463, 0.0648, 0.2009]], "relaxed_in": "r²SCAN+rVV10", "starting_structure": "a calculated one from the Alexandria database"}, "values": {"electron_frohlich_coupling": 0.322, "electron_polaron_binding_meV": 5.2, "electron_polaron_mass_m_e": 1.0, "hole_frohlich_coupling": 0.402, "hole_polaron_binding_meV": 6.7, "hole_polaron_mass_m_e": 1.5, "mean_longitudinal_polar_phonon_meV": 16}, "ground_state": {"method": "r²SCAN+rVV10", "program": "dft", "energy_above_hull_meV_per_atom": 56, "magnetic_order": "none"}, "notes_on_the_results": {"notes": ["ε∞ is 6.42 and ε₀ is 6.84, and 1/ε∞ − 1/ε₀, as a mean over directions, is 0.00954. The longitudinal polar modes that screen most lie between 8 and 38 meV. One mean stands for them only roughly.", "Electrons, at Γ: the conductivity mass is 0.93, and α uses ⟨√m⟩² = 1.3, over 2 bands. Summed over the polar modes, α is 0.32, and with a mean phonon of 16 meV the length √(ħ/2mω) is 13.5 Å. The polaron is bound by 5.2 meV, and its mass is 1.0. With the band's anisotropy, the coupling adds to the polaron's mass, to first order, as α = 0.46 would in a round band. By direction and band, the masses run from about 0.38 to 4.4 or more, so one mass stands for them only roughly.", "Holes, at a point near k = (0.44, 0, 0): the conductivity mass is 1.4, and α uses ⟨√m⟩² = 1.9. Summed over the polar modes, α is 0.40, and with a mean phonon of 17 meV the length √(ħ/2mω) is 11.1 Å. The polaron is bound by 6.7 meV, and its mass is 1.5. With the band's anisotropy, the coupling adds to the polaron's mass, to first order, as α = 0.51 would in a round band. By direction and band, the masses run from about 0.77 to 6.7 or more, so one mass stands for them only roughly.", "Each band within 0.12 eV of an edge is calculated out to 0.4 Å⁻¹ from it, and interpolated smoothly between the calculated directions. The conductivity mass is from the carriers' mean squared speed in those bands, by Boltzmann's weights. Their kT is set to two fifths of the phonons' energy, so that a parabolic band's current would be carried at that energy.", "For the coupling and the range of masses, a band is taken as a parabola in each direction, which understates α and the polaron's mass where it flattens further out. Where it doesn't reach the phonons' energy, the parabola is fitted where it comes nearest to that, and is rough. In the coupling, a split-off band counts by its Boltzmann factor at 300 K, or is left out if it's over 0.04 eV away and flat in some direction. A polaron's mass is the conductivity mass times the factor that Feynman's whole solution gives for the ellipsoid that best fits its band.", "With so narrow a calculated gap, ε∞ and a light band's mass can be far off, and the polarons' values with them.", "The remaining notes are on the crystal's structure and ground state.", "The crystal's relaxation moved far from the starting structure.", "Another structure of this formula, one built by analogy with a form of TeSe, in space group P1, lies 14 meV per atom below the crystal."]}, "run_times": {"this_property": ["r²SCAN+rVV10 finite-difference Γ-point phonons with their ground state (16 atoms, 36 k-points): 1.8 min on 16 vCPUs (AMD EPYC).", "r²SCAN DFPT permittivity and Born charges with their ground state (16 atoms, 36 k-points, further k-points of its own for the field's response): 28 s on 16 vCPUs (AMD EPYC).", "r²SCAN+rVV10 single point with band energies, 2 runs (16 atoms, 24 k-points): 12 s (bands at 56 k-points) and 19 s (bands at 99 k-points) on 16 vCPUs (AMD EPYC).", "r²SCAN+rVV10 single point with band energies (16 atoms, 24 k-points, bands at 1 k-point): 18 s on 4 vCPUs (Intel Xeon).", "r²SCAN+rVV10 single point with band energies (16 atoms, 24 k-points, bands at 338 k-points): 2.2 min on 16 vCPUs (Intel Xeon).", "Together these used 80 vCPU-minutes."]}}